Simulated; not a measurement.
{"formula": "Rh3Ir2Zn", "space_group": "P4/mmm", "property": "orbital make-up of the electronic states", "method": {"name": "r²SCAN, with Löwdin's projections of the states", "program": "our DFT code", "known_error": "In our tests on 61 crystals, our DFT code and VASP agreed within 0.05 eV on a centre and 1 point on a share nine times in ten, but another choice of orbitals often changes a share by 10 to 60% of itself, and typically moves a centre by 0.1 eV, or by 0.3 for an early metal's d and 0.7 for a metal's p."}, "notes": ["Our DFT code projects the states on free atoms' orbitals, made orthogonal by Löwdin's method, and our own script averages over energy, so counts and shares are approximate.", "A shell's centre is the mean energy of the middle 80% of its filled states, over all its element's atoms, and its marks are the means around their 10% and 90% points. Its count includes its share of the bonds, so a formally empty shell has one too.", "In our tests against measurement (in arXiv:1505.05245 and arXiv:2007.11150), r²SCAN put the d states of Zn and Cd 1.6 to 3.2 eV too high.", "Energies are from the Fermi level, and states are counted down to −12 eV, or −17 for Zn 3d. A shell may have gaps between its marks, so its centre is a mean and needn't be a level. Weight in a distant band can pull a mark far out, and the centre too.", "Densities of states are of both spins, and are converged to about 5%, except beside narrow peaks and in dips. Those at the Fermi level are averaged over about 0.1 eV, so beside a steep edge they take in its tail.", "The rest of the states lies in shells that aren't named, such as most elements' outer s, or in no orbital, as between the atoms. Most metals' empty p shells aren't projected on, so their neighbours' counts and shares take in part of that weight.", "These states are calculated without spin–orbit coupling, which would split Ir 5d."], "values": {"filled_shells": {"Rh 4d": {"electrons_per_atom": 8.3, "centre_eV": -3.07, "lower_mark_eV": -5.9, "upper_mark_eV": -0.8}, "Ir 5d": {"electrons_per_atom": 7.8, "centre_eV": -3.77, "lower_mark_eV": -6.3, "upper_mark_eV": -0.8}, "Zn 3d": {"electrons_per_atom": 10.0, "centre_eV": -7.24, "lower_mark_eV": -7.7, "upper_mark_eV": -6.3}}, "states_at_the_fermi_level_per_eV_per_atom": 1.07, "mean_states_per_eV_per_atom_in_ranges_from_the_fermi_level": {"−1.5 to 0 eV": 1.0, "−0.3 to 0 eV": 0.93, "0 to 0.3 eV": 1.12, "0 to 1.5 eV": 0.84}, "shares_at_the_fermi_level_percent": {"Rh 4d": 53, "Ir 5d": 41, "the rest": 6}, "states_at_the_fermi_level_per_eV_per_atom_of_its_element": {"Rh 4d": 1.13, "Ir 5d": 1.3, "Zn 3d": 0.027}}, "structure": {"cell": {"a": 2.713, "c": 11.248}, "sites": [["Rh", "1a", 0, 0, 0], ["Rh", "2g", 0, 0, 0.3353], ["Ir", "2h", 0.5, 0.5, 0.1706], ["Zn", "1d", 0.5, 0.5, 0.5]], "relaxed_in": "r²SCAN", "starting_structure": "a calculated one from the Alexandria database"}, "ground_state": {"method": "r²SCAN", "program": "our DFT code", "energy_above_hull_meV_per_atom": 42, "magnetic_order": "none"}, "notes_on_the_results": {"notes": ["Within 1.5 eV of the Fermi level the density of states, per eV and atom and averaged over about 0.1 eV, is highest (1.25) at −1.45 eV. Within 1.5 eV of the Fermi level it is lowest (0.32) at the upper end of that range."]}, "run_times": {"this_property": ["Our DFT code, r²SCAN single point with density of states (6 atoms, 676 k-points, 3,456-point k-mesh for the density of states): 41 s on 4 vCPUs (AMD EPYC)."]}}